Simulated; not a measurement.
{"formula": "Ba2TiO4", "space_group": "P2_1/c", "property": "relaxed structure and ground state", "method": {"name": "r²SCAN0", "program": "dft", "in_general": "The crystal is relaxed with density functional theory in a plane-wave PAW code, using r²SCAN0, a hybrid of r²SCAN with a quarter of exact exchange, with spin. DFT starts from a learned potential's guess (PET-MAD or PET-OMat) where that lies near the starting structure, and from the starting structure too where the guess goes far. A few collinear magnetic orders are tried wherever a moment survives, and the relaxation keeps the starting symmetry unless such an order lowers it. All this is at 0 K, for perfectly ordered crystals, without zero-point energy, spin–orbit coupling, a Hubbard U or long-range dispersion forces. Here r²SCAN relaxes each crystal first and searches its magnetic orders. r²SCAN0 then relaxes it again on a coarser k-mesh, and its energy is corrected to the usual mesh by the change that r²SCAN shows between the two. In HSE06, where we tested it, that leaves an error of about 2 meV per atom in an insulator, and up to 20 in a metal. Where both functionals give a crystal no moments and a gap of over 0.15 eV, and r²SCAN shows that the coarser mesh displaces its structure, that is corrected in the same way."}, "values": {"volume_Å3_per_atom": 17.58, "density_g_per_cm3": 5.22, "band_gap_eV": 6.86, "least_direct_gap_eV": 7.0, "magnetic_order": "none"}, "structure": {"cell": {"a": 6.126, "b": 7.651, "c": 11.829, "beta": 117.43}, "sites": [["Ba", "4e", 0.0245, -0.0014, 0.3001], ["Ba", "4e", 0.3062, 0.1599, 0.074], ["Ti", "4e", 0.3435, 0.7197, 0.0829], ["O", "4e", 0.1438, 0.6763, 0.6376], ["O", "4e", 0.2596, 0.6812, 0.4289], ["O", "4e", 0.2791, 0.0084, 0.5651], ["O", "4e", 0.3348, 0.2404, 0.812]], "relaxed_in": "r²SCAN0", "starting_structure": "a measured one from the Crystallography Open Database", "before_relaxation": {"space_group": "P2_1/c", "cell": {"a": 6.096, "b": 7.681, "c": 11.902, "beta": 117.77}, "sites": [["Ba", "4e", 0.0285, 0.0002, 0.3006], ["Ba", "4e", 0.31, 0.1588, 0.0754], ["Ti", "4e", 0.3413, 0.7202, 0.0824], ["O", "4e", 0.1445, 0.6757, 0.6396], ["O", "4e", 0.2505, 0.6801, 0.4267], ["O", "4e", 0.2872, 0.0066, 0.569], ["O", "4e", 0.3333, 0.2366, 0.8143]]}}, "measured": ["Measured at an unlisted temperature: a = 6.096 Å, b = 7.681 Å, c = 11.902 Å and β = 117.77° (Wu and Brown, Acta Crystallographica B 29, 2009, 1973; COD 2107242). The relaxed volume is 0.2% smaller. In the measured cell, the relaxed fractional coordinates put every atom within 0.06 Å of its measured place."], "notes_on_the_results": {"notes": ["Relaxed Ba₂TiO₄: space group P2_1/c, 28 atoms in the primitive cell, 17.58 Å³ per atom, 5.22 g/cm³", "Neighbours: Ba1 has 8 O at 2.69 to 2.96 Å. Ba2 has 8 O at 2.54 to 3.45 Å and 1 Ti at 3.37 Å [2 more O at 3.65 to 3.74 Å]. Ti has 4 O (1 at 1.78 and 3 at 1.81 Å) [TiO₄ tetrahedron, angles 104 to 112°]. O1 has 1 Ti at 1.81 Å and 4 Ba at 2.70 to 2.98 Å. O2 has 1 Ti at 1.81 Å and 5 Ba (4 at 2.68 to 3.06 and 1 at 3.45 Å). O3 has 1 Ti at 1.78 Å and 3 Ba (1 at 2.54, 1 at 2.79 and 1 at 2.96 Å). O4 has 1 Ti at 1.81 Å and 4 Ba (3 at 2.69 to 2.84 and 1 at 3.24 Å). The shortest Ba–Ba distance is 3.89 Å.", "Formation energy: −3.323 eV per atom, from bcc Ba (space group Im-3m), ω-Ti (space group P6/mmm; r²SCAN0 puts this form 25 meV per atom lower than hcp Ti) and O₂ molecules.", "Magnetism: no moments.", "r²SCAN had relaxed the crystal to 17.77 Å³ per atom.", "Band gap (r²SCAN0): 6.86 eV, indirect, from the zone-boundary point k = (0.5, 0, 0) to Γ. The least direct gap is 7.00 eV, at Γ. On this structure r²SCAN's gap is 4.85 eV, and its least direct gap is 4.97 eV. Here k is in the reciprocal axes of the conventional cell."]}, "run_times": {"this_calculation": ["r²SCAN single point, 3 runs (28 atoms): from 12 s to 14 s (both of those: 80 k-points) on 16 vCPUs (AMD EPYC), summing to 40 s.", "r²SCAN single point (28 atoms, 8 k-points): 7 s on 4 vCPUs (AMD EPYC).", "r²SCAN relaxation (28 atoms, 24 k-points, 5 steps): 18 s on 16 vCPUs (AMD EPYC).", "r²SCAN0 relaxation (28 atoms, 8 k-points, 5 steps): 58 s on 16 vCPUs (Intel Xeon).", "r²SCAN single point with band energies, 3 runs (28 atoms, 24 k-points): from 6 s (bands at 10 k-points) to 14 s (bands at 74 k-points) on 16 vCPUs (AMD EPYC), summing to 27 s.", "r²SCAN0 single point with band energies (28 atoms, 12 k-points, bands at 2 k-points): 1.7 min on 16 vCPUs (AMD EPYC).", "Together these used 66 vCPU-minutes."]}}